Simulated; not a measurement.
{"formula": "C8H11CdN9O10", "space_group": "P-1", "property": "Bader charges", "method": {"name": "r²SCAN+rVV10, with Bader's analysis of the density", "program": "our DFT code", "known_error": "In our tests on over 100 crystals, our DFT code's and VASP's mean charges of an element differed by 0.01 e in the median, and by about 0.3 e at most, in perchlorates, where our DFT code's match a calculation with all the electrons."}, "notes": ["Sites are numbered by element in the order of the structure's list, and are given only where an element's atoms differ by 0.05 e or more.", "A Bader charge is not an oxidation state: in a salt it's usually smaller, and in an alloy it also counts how the atoms share the space.", "Our own script averages the atoms' charges, and gives any maximum of the density on a bond between two like atoms of a non-metal or metalloid to those atoms.", "The remaining notes are on the crystal's structure and ground state.", "In a crystal of molecules, the gap in r²SCAN+rVV10 was typically 35 to 45% narrower than by G₀W₀ in our tests."], "values": {"mean_charges_e": {"Cd": 1.4, "C": 0.88, "O": -0.82, "N": -0.57, "H": 0.45}, "charges_of_unlike_sites_e": {"C1": 0.34, "C2": 0.04, "C3": 0.97, "C4": 2.0, "C5": 0.29, "C6": 0.3, "C7": 2.02, "C8": 1.04, "O1": -1.28, "O2": -1.22, "O3": -1.26, "O4": -0.51, "O5": -0.54, "O6": -0.56, "O7": -0.58, "O8": -0.53, "O9": -0.51, "O10": -1.21, "N1": 0.26, "N2": -0.72, "N3": -1.34, "N4": -0.93, "N5": 0.32, "N6": -0.72, "N7": 0.24, "N8": -0.91, "N9": -1.32, "H1": 0.17, "H2": 0.45, "H3": 0.49, "H4": 0.42, "H5": 0.52, "H6": 0.45, "H7": 0.44, "H8": 0.53, "H9": 0.48, "H10": 0.49, "H11": 0.48}, "mean_basin_volumes_Å3": {"Cd": 14.0, "C": 6.9, "O": 14.4, "N": 11.3, "H": 3.2}}, "structure": {"cell": {"a": 7.549, "b": 9.955, "c": 10.395, "alpha": 114.64, "beta": 94.34, "gamma": 93.71}, "sites": [["Cd", "2i", 0.0137, 0.033, 0.3213], ["C", "2i", -0.0024, 0.6276, 0.2307], ["C", "2i", 0.0581, 0.5237, 0.8346], ["C", "2i", 0.0955, 0.2708, 0.6578], ["C", "2i", 0.1442, 0.3442, 0.353], ["C", "2i", 0.2129, 0.5808, 0.8057], ["C", "2i", 0.2677, 0.33, 0.6439], ["C", "2i", 0.3172, 0.1747, 0.8643], ["C", "2i", 0.3375, 0.4857, 0.7194], ["O", "2i", 0.004, 0.29, 0.38], ["O", "2i", 0.0299, 0.139, 0.5814], ["O", "2i", 0.1611, 0.1463, 0.8852], ["O", "2i", 0.1546, 0.8142, 0.9558], ["O", "2i", 0.2086, 0.8123, 0.2408], ["O", "2i", 0.2482, 0.583, 0.1151], ["O", "2i", 0.3159, 0.1104, 0.4545], ["O", "2i", 0.3744, 0.7973, 0.8301], ["O", "2i", 0.4566, 0.7367, 0.4196], ["O", "2i", 0.4885, 0.5346, 0.7102], ["N", "2i", 0.158, 0.6771, 0.1951], ["N", "2i", 0.1901, 0.1049, 0.1785], ["N", "2i", 0.2054, 0.4882, 0.4225], ["N", "2i", 0.2401, 0.2588, 0.2492], ["N", "2i", 0.2507, 0.7394, 0.8675], ["N", "2i", 0.2924, 0.9507, 0.6527], ["N", "2i", 0.3797, 0.2321, 0.556], ["N", "2i", 0.3948, 0.0793, 0.7524], ["N", "2i", 0.4188, 0.301, 0.9504], ["H", "2i", 0.0236, 0.4006, 0.0929], ["H", "2i", 0.1334, 0.0803, 0.0779], ["H", "2i", 0.1308, 0.5597, 0.4922], ["H", "2i", 0.3027, 0.052, 0.167], ["H", "2i", 0.3182, 0.5276, 0.3963], ["H", "2i", 0.3121, 0.9387, 0.5529], ["H", "2i", 0.3326, 0.8605, 0.6648], ["H", "2i", 0.3618, 0.3011, 0.2376], ["H", "2i", 0.3639, 0.3754, 0.0326], ["H", "2i", 0.462, 0.6694, 0.0749], ["H", "2i", 0.5223, 0.1027, 0.7366]], "relaxed_in": "r²SCAN+rVV10", "starting_structure": "a measured one from the Crystallography Open Database"}, "ground_state": {"method": "r²SCAN+rVV10", "program": "our DFT code", "energy_above_hull_meV_per_atom": 397, "magnetic_order": "none"}, "run_times": {"this_property": ["Our DFT code, r²SCAN+rVV10 single point with Bader charges (78 atoms, 60 k-points): 2.2 min on 16 vCPUs (Intel Xeon)."]}}